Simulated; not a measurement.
{"formula": "Y(SO4)(OH)", "space_group": "P2_1/c", "property": "relaxed structure and formation energy", "method": {"name": "r²SCAN", "program": "dft", "known_error": "On oxides and halides in our tests, it missed measured formation enthalpies by 0.07 eV per atom and volumes by 1% on average. Its competing phases and elements may have used any of our builds. Put on one zero, their energies agreed within 0.13 meV per atom in nine of ten, but about one magnetic run in fifty ended in another state."}, "notes": ["The hull is built from a list of measured and predicted phases of these elements, in the same method. Most of those were relaxed by a learned potential and then loosely by DFT, which in a few left the potential's cell as it was.", "In our tests the cohesive energies of 22 transition metals missed by 0.4 eV per atom on average, and a compound carries its elements' errors in proportion.", "A label such as Y1 counts that element's sites, in the structure's order.", "Our list of phases has no other structure of this formula, so none was compared.", "The gap in r²SCAN is typically 20 to 30% too narrow, by our tests."], "values": {"formation_energy_eV_per_atom": -2.291, "energy_above_hull_meV_per_atom": 0, "cohesive_energy_eV_per_atom": 5.24, "band_gap_eV": 6.27, "gap_is_direct": false, "least_direct_gap_eV": 6.29, "density_g_per_cm3": 3.79, "volume_Å3_per_atom": 11.06, "magnetic_order": "none", "dimensions_of_bonding": 3, "is_polar": false, "nearest_neighbours_Å": {"H–O": 0.97, "S–O": 1.46, "Y–O": 2.25}, "neighbours": {"Y1": "8 O (7 at 2.25 to 2.41 and 1 at 2.71 Å) [1 more O at 3.39 Å]", "Y2": "8 O at 2.29 to 2.70 Å", "H1": "1 O at 0.97 Å, facing 1 O at 2.14 Å (O–H···O 112°)", "H2": "1 O at 0.97 Å, facing 1 O at 2.30 Å (O–H···O 164°)", "S1 and S2": "4 O at 1.46 to 1.50 Å", "O1 and O9": "1 H at 0.97 Å and 3 Y at 2.32 to 2.39 Å", "O2, O4, O6, O7, O8 and O10": "1 S at 1.46 to 1.48 Å and 1 Y at 2.25 to 2.33 Å", "O3": "1 S at 1.50 Å and 2 Y at 2.41 and 2.70 Å", "O5": "1 S at 1.49 Å and 2 Y at 2.46 and 2.71 Å"}, "shortest_distances_of_other_pairs_Å": {"Y–Y": 3.67}, "lowest_mixture_of_other_formulas": [{"formula": "Y2(SO4)3", "space_group": "Pbcn", "share_of_atoms": 0.398, "formation_energy_eV_per_atom": -2.321, "structure_is_from": "the Materials Project"}, {"formula": "Y2(SO4)3·8H2O", "space_group": "C2/c", "share_of_atoms": 0.32, "formation_energy_eV_per_atom": -1.594, "structure_is_from": "the Materials Project"}, {"formula": "Y2O2(SO4)", "space_group": "C2/c", "share_of_atoms": 0.281, "formation_energy_eV_per_atom": -2.951, "structure_is_by_analogy": true}], "energy_above_that_mixture_meV_per_atom": -26}, "measured": ["Measured at 293 K: a = 7.950 Å, b = 10.953 Å, c = 11.002 Å and β = 132.38° (Solid State Sciences 2, 109, 1998; COD 1519053). The relaxed volume is the same. In the measured cell, the relaxed fractional coordinates put every atom but H within 0.03 Å of its measured place, and every H within 0.17 Å. A measured place of H is often rough, above all where it was found with X-rays, which hardly see H and put it too near the atom that it is bonded to.", "Measured: volume 11.06 Å³/atom (293 K, diffraction)."], "structure": {"cell": {"a": 7.966, "b": 10.943, "c": 10.993, "beta": 132.37}, "sites": [["Y", "4e", 0.2118, 0.0622, 0.3726], ["Y", "4e", 0.2787, 0.575, 0.5904], ["H", "4e", 0.0446, 0.1189, 0.8803], ["H", "4e", 0.4493, 0.5873, 0.1427], ["S", "4e", 0.1339, 0.1704, 0.6349], ["S", "4e", 0.4104, 0.6914, 0.3666], ["O", "4e", 0.0298, 0.5446, 0.6301], ["O", "4e", 0.0484, 0.5948, 0.902], ["O", "4e", 0.0977, 0.2004, 0.1576], ["O", "4e", 0.1243, 0.171, 0.4966], ["O", "4e", 0.2318, 0.6278, 0.3513], ["O", "4e", 0.3186, 0.7389, 0.2059], ["O", "4e", 0.3546, 0.1248, 0.7833], ["O", "4e", 0.4057, 0.1052, 0.072], ["O", "4e", 0.4857, 0.0124, 0.3572], ["O", "4e", 0.4956, 0.7059, 0.9815]], "relaxed_in": "r²SCAN", "before_relaxation": {"source": "a measured one from the Crystallography Open Database", "space_group": "P2_1/c", "cell": {"a": 7.95, "b": 10.953, "c": 11.002, "beta": 132.38}, "sites": [["Y", "4e", 0.2101, 0.0632, 0.3718], ["Y", "4e", 0.2794, 0.5756, 0.5913], ["H", "4e", 0.04, 0.104, 0.876], ["H", "4e", 0.464, 0.58, 0.14], ["S", "4e", 0.1331, 0.1703, 0.6349], ["S", "4e", 0.4098, 0.6909, 0.3665], ["O", "4e", 0.0291, 0.5427, 0.6294], ["O", "4e", 0.0474, 0.5955, 0.8995], ["O", "4e", 0.0965, 0.2005, 0.156], ["O", "4e", 0.1222, 0.1692, 0.4968], ["O", "4e", 0.2312, 0.6282, 0.3518], ["O", "4e", 0.3168, 0.7392, 0.2059], ["O", "4e", 0.3542, 0.1256, 0.7828], ["O", "4e", 0.4085, 0.104, 0.0742], ["O", "4e", 0.4853, 0.0114, 0.3584], ["O", "4e", 0.4975, 0.7076, 0.9816]]}}, "notes_on_the_results": {"notes": ["DFT reaches this structure both by itself and after a learned potential has taken the relaxation's first steps. No distortion of lower symmetry was looked for, except any that an order of spins or orbitals brings, so the crystal may be unstable against one.", "Through its 8 O, each Y shares a face with 1 Y, edges with 2 Y, and corners with 1 Y and 5 S. Through its 4 O, each S shares corners with 5 Y.", "The formation energy is relative to hcp Y (ferromagnetic in r²SCAN, unlike the real metal; the moments lower that metal by about 40 meV per Y atom), H₂ molecules, orthorhombic S₈ and O₂ molecules.", "The relaxed crystal is itself among the listed phases, one from the Materials Project, and the Materials Project or the COD lists a sample in its space group.", "No moments survive from a start with parallel spins.", "The band gap is indirect, from Γ to the zone-boundary point k = (0.5, 0, 0). The least direct gap lies at Γ. Here k is in the reciprocal axes of the conventional cell."]}, "run_times": {"relaxation_and_ground_state": ["The learned potential PET-MAD, first guess at the structure, which DFT may not use (64 atoms): 21 s on 4 vCPUs (AMD EPYC).", "r²SCAN single point, 3 runs (64 atoms): from 15 s (16 k-points, spin-polarised) to 22 s (60 k-points) on 16 vCPUs (AMD EPYC), summing to 56 s.", "r²SCAN relaxation, 2 runs (64 atoms): 19 s (8 k-points, 7 steps) and 21 s (16 k-points, 6 steps) on 16 vCPUs (AMD EPYC).", "r²SCAN single point with band energies, 2 runs (64 atoms, 16 k-points): 12 s (bands at 10 k-points) and 39 s (bands at 59 k-points) on 16 vCPUs (AMD EPYC).", "Together these used 41 vCPU-minutes."]}}